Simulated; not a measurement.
{"formula": "CuMgSi2O6", "space_group": "C2/c", "property": "magnetic ordering temperature, exchange couplings and magnons", "method": {"name": "r²SCAN+U (U = 3 eV on Cu) fit to collinear orders' energies, with a classical Monte Carlo", "program": "The DFT code and UppASD 6.0.2", "known_error": "Our tests had too few crystals with such spins to give its error."}, "notes": ["The couplings are from the energies of collinear orders, with the relaxed crystal held. 15 runs were made, in cells of up to 40 atoms. The k-meshes have 24 to 48 points.", "The magnons are from linear spin-wave theory without anisotropy.", "Without a U, this fit gave KCuF₃ five times its measured temperature, so with spins on Cu its temperatures may be far too high.", "The Curie–Weiss temperature is much rougher than an ordering temperature, and can have the wrong sign where couplings compete.", "A coupling's neighbours are the number of such pairs that an atom of its first site has, on average.", "With the same couplings, quantum spins S would have mean-field and Curie–Weiss temperatures (S + 1)/S times as large as these classical ones.", "With a U the couplings and magnons may still be too strong. Classical spins order too low, which can hide that in the temperature.", "The remaining notes are on the crystal's structure and ground state.", "In our tests on ten oxides and oxychlorides of divalent Cu, the gap in r²SCAN with a U missed measured ones by 0.4 eV on average, and was from 1.0 too narrow to 0.4 too wide.", "r²SCAN+U can choose the wrong magnetic order, or give one to a crystal that really has none."], "caution": "The crystal's structure or ground state is in some doubt; see the notes after the results.", "values": {"neel_temperature_K": 10, "mean_field_temperature_K": 16, "curie_weiss_temperature_K": 1.9, "model_keeps_the_order": true, "magnon_bandwidth_meV": 13, "fastest_magnon_speed_km_per_s": 2.8, "slowest_magnon_speed_km_per_s": 1.5, "mean_spins_with_what_they_induce_μB": {"Cu": 1.0}, "chief_couplings": [{"pair": "Cu–Cu", "distance_Å": 3.06, "neighbours": 2, "spins": "parallel", "J_meV": 1.14}, {"pair": "Cu–Cu", "distance_Å": 4.94, "neighbours": 2, "spins": "parallel", "J_meV": 0.04}, {"pair": "Cu–Cu", "distance_Å": 5.5, "neighbours": 2, "spins": "opposed", "J_meV": -0.96}, {"pair": "Cu–Cu", "distance_Å": 6.56, "neighbours": 4, "spins": "opposed", "J_meV": 0.01}]}, "structure": {"cell": {"a": 9.465, "b": 9.081, "c": 4.941, "beta": 104.17}, "sites": [["Cu", "4e", 0, 0.099, 0.25], ["Mg", "4e", 0, 0.7322, 0.25], ["Si", "8f", 0.2029, 0.4106, 0.2951], ["O", "8f", 0.1195, 0.0972, 0.6281], ["O", "8f", 0.1225, 0.272, 0.133], ["O", "8f", 0.1515, 0.4431, 0.5886]], "relaxed_in": "r²SCAN+U (U = 3 eV on Cu)", "starting_structure": "a calculated one from the Alexandria database"}, "ground_state": {"method": "r²SCAN+U", "program": "dft", "energy_above_hull_meV_per_atom": 47, "magnetic_order": "antiferromagnetic"}, "notes_on_the_results": {"notes": ["They are fitted to E = −Σ J e·e over pairs of unit vectors, so a positive J favours parallel spins. There are 6 couplings, out to 7.5 Å, which take in those of longer bonds. Of the couplings, 2 are too small to tell from none, and taken as none. The fit misses the energies by 0.01 meV per spin, where those energies span 4.2 meV per spin.", "All of one atom's couplings add up to: Cu +4.20 meV. In such a sum each counts as positive where it favours this order. In the model, parallel spins lie 1.9 meV per spin above this order, with the structure held.", "In the model this order is stable against every small turn, so no spiral, canting or other order lies lower.", "The remaining notes are on the crystal's structure and ground state.", "The crystal's relaxation moved far from the starting structure.", "Another structure of this formula, one from the Materials Project in space group Pbca, lies 39 meV per atom below the crystal."]}, "run_times": {"this_property": ["r²SCAN+U single point, 13 runs (40 atoms, spin-polarised): from 10 s (24 k-points) to 27 s (30 k-points) on 16 vCPUs (Intel Xeon), summing to 3.8 min.", "r²SCAN+U single point, 2 runs (20 atoms, 48 k-points, spin-polarised): 18 to 29 s each on 4 vCPUs (Intel Xeon).", "UppASD, classical Heisenberg Monte Carlo temperature scan with the model's ground state and spin waves (4 spins and 20 couplings per cell, supercells of some thousands of spins): 16 s on 16 vCPUs (AMD EPYC).", "Together these used 68 vCPU-minutes."]}}